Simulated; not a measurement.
{"material": "amorphous Si₀.₇Ca₀.₃O₁.₀₃N₀.₄₄ on GaN", "family": "amorphous insulators on GaN and silicon carbide", "design": {"channel": "GaN", "host": "Si", "guest": "Ca", "share": 0.3, "nitrogen": 0.3}, "what": "one periodic stack of amorphous Si₀.₇Ca₀.₃O₁.₀₃N₀.₄₄ and GaN(0001), with two interfaces", "formula": "Ca15Ga120H18N144O58Si35", "method": "Quenched from the melt with the learned potential PET-MAD, and partly relaxed in r²SCAN with the channel's inner planes held. The barriers use this stack's line-up, HSE06 edges for the channel, and dielectric-dependent PBE0 edges for the vibrating glass. The channel is two mirrored halves, whose backs are capped with hydrogen and face each other across a gap.", "check_against_measurements": {"summary": "Barriers for holes were compared with 18 photoemission values from three groups, mostly of simple oxides on GaN. A change of insulator within one group's values was 0.63 eV off, against 1.03 eV for predicting no change, but among the metal oxides alone it was hardly better than predicting no change. Barriers for electrons failed the same check (1.6 eV off, no better than no change), and oxynitrides, the interface's own dipole and the other properties are unchecked.", "properties": {"barrier for holes": {"bar": "missed, with an error in a change of 0.63 eV, where 0.5 was allowed and predicting no change gives 1.03", "least_change_taken_as_resolved": "0.65 eV"}}, "failed": {"barrier for electrons": "an error in a change of 1.63 eV, against a bar of 0.50 and 1.60 for predicting no change"}}, "known_limit": "Against 12 measured cases on GaN and SiC, ten of this method's conduction edges were within about 0.8 eV, as often high as low. MgO's was about 3 eV too low, and that of an oxide of Al and Ti 1.5 eV too high. So a change in the barrier for electrons between insulators was no better than predicting none.", "caveats": ["By our own rule, a cell is partly crystallised if its cations' strongest Bragg peak is over half a perfect crystal's. Glassy ones have 0.15 to 0.4 of it, and some lie between.", "The hybrid's gaps of these glasses can miss those of real films by about 2 eV either way. Silica's is 9.9 eV against a measured 8.9 (Afanas'ev and Stesmans, 2000), and MgO's barriers on GaN are 2.3 eV for holes and 0.1 for electrons, against a measured 1.2 and 2.8 (Supardan and colleagues, 2019)."], "against_photoemission": "This very pair wasn't compared. In the check's SiO₂ on GaN, the barrier for holes is within 0.1 eV of the median of 2 series of measurements (whose values span 1.2 eV). Nitrogen moves the valence edge, and this design may miss by another amount.", "quench_ps": 13.8, "partly_crystallised": false, "strongest_bragg_peak_of_the_cations": 0.221, "barriers_ev": {"electrons": 3.425, "holes": -0.198}, "r2scan_gap_at_one_k_point_ev": 0.46, "largest_force_left_ev_angstrom": 0.092, "structure_from_learned_potential": {"lattice_angstrom": [[9.567, 5.524, 0.0], [-9.567, 5.524, 0.0], [0.0, 0.0, 48.03]], "sites_fractional": [["Ga", 0.9962, 0.4946, 0.5827], ["Ga", 0.1687, 0.8285, 0.5822], ["Ga", 0.0086, 0.0126, 0.5876], ["Ga", 0.1715, 0.3388, 0.5815], ["Ga", 0.3402, 0.6671, 0.5824], ["Ga", 0.3351, 0.1664, 0.5869], ["Ga", 0.5046, 0.5024, 0.5817], ["Ga", 0.6764, 0.8376, 0.5822], ["Ga", 0.5015, 0.9985, 0.5813], ["Ga", 0.6647, 0.3296, 0.5875], ["Ga", 0.8333, 0.6663, 0.5859], ["Ga", 0.8367, 0.1691, 0.5844], ["N", 0.1698, 0.6633, 0.5707], ["N", 0.3323, 0.9975, 0.5708], ["N", 0.1741, 0.1704, 0.5707], ["N", 0.3381, 0.5041, 0.5696], ["N", 0.5041, 0.8334, 0.5701], ["N", 0.4992, 0.3312, 0.5715], ["N", 0.6733, 0.6691, 0.5696], ["N", 0.8419, 0.0048, 0.5712], ["N", 0.6691, 0.1652, 0.5711], ["N", 0.8289, 0.4983, 0.5716], ["N", 0.0039, 0.8374, 0.5739], ["N", 0.9997, 0.3328, 0.5692], ["Ga", 0.1667, 0.6656, 0.5294], ["Ga", 0.333, 0.0007, 0.5298], ["Ga", 0.168, 0.1664, 0.5304], ["Ga", 0.3338, 0.5003, 0.5291], ["Ga", 0.5007, 0.8333, 0.5293], ["Ga", 0.4998, 0.332, 0.5307], ["Ga", 0.668, 0.6669, 0.5295], ["Ga", 0.8356, 0.0016, 0.5303], ["Ga", 0.6682, 0.1679, 0.5302], ["Ga", 0.8312, 0.4993, 0.5307], ["Ga", 0.9994, 0.8342, 0.531], ["Ga", 0.9994, 0.3329, 0.5293], ["N", 0.0, 0.5, 0.5168], ["N", 0.1667, 0.8333, 0.5168], ["N", 0.0, 0.0, 0.5168], ["N", 0.1667, 0.3333, 0.5168], ["N", 0.3333, 0.6667, 0.5168], ["N", 0.3333, 0.1667, 0.5168], ["N", 0.5, 0.5, 0.5168], ["N", 0.6667, 0.8333, 0.5168], ["N", 0.5, 0.0, 0.5168], ["N", 0.6667, 0.3333, 0.5168], ["N", 0.8333, 0.6667, 0.5168], ["N", 0.8333, 0.1667, 0.5168], ["Ga", 0.0, 0.5, 0.476], ["Ga", 0.1667, 0.8333, 0.476], ["Ga", 0.0, 0.0, 0.476], ["Ga", 0.1667, 0.3333, 0.476], ["Ga", 0.3333, 0.6667, 0.476], ["Ga", 0.3333, 0.1667, 0.476], ["Ga", 0.5, 0.5, 0.476], ["Ga", 0.6667, 0.8333, 0.476], ["Ga", 0.5, 0.0, 0.476], ["Ga", 0.6667, 0.3333, 0.476], ["Ga", 0.8333, 0.6667, 0.476], ["Ga", 0.8333, 0.1667, 0.476], ["N", 0.1667, 0.6667, 0.4627], ["N", 0.3333, 1.0, 0.4627], ["N", 0.1667, 0.1667, 0.4627], ["N", 0.3333, 0.5, 0.4627], ["N", 0.5, 0.8333, 0.4627], ["N", 0.5, 0.3333, 0.4627], ["N", 0.6667, 0.6667, 0.4627], ["N", 0.8333, 1.0, 0.4627], ["N", 0.6667, 0.1667, 0.4627], ["N", 0.8333, 0.5, 0.4627], ["N", 0.0, 0.8333, 0.4627], ["N", 1.0, 0.3333, 0.4627], ["Ga", 0.1667, 0.6667, 0.4219], ["Ga", 0.3333, 1.0, 0.4219], ["Ga", 0.1667, 0.1667, 0.4219], ["Ga", 0.3333, 0.5, 0.4219], ["Ga", 0.5, 0.8333, 0.4219], ["Ga", 0.5, 0.3333, 0.4219], ["Ga", 0.6667, 0.6667, 0.4219], ["Ga", 0.8333, 1.0, 0.4219], ["Ga", 0.6667, 0.1667, 0.4219], ["Ga", 0.8333, 0.5, 0.4219], ["Ga", 0.0, 0.8333, 0.4219], ["Ga", 1.0, 0.3333, 0.4219], ["N", 0.0, 0.5, 0.4086], ["N", 0.1667, 0.8333, 0.4086], ["N", 0.0, 0.0, 0.4086], ["N", 0.1667, 0.3333, 0.4086], ["N", 0.3333, 0.6667, 0.4086], ["N", 0.3333, 0.1667, 0.4086], ["N", 0.5, 0.5, 0.4086], ["N", 0.6667, 0.8333, 0.4086], ["N", 0.5, 0.0, 0.4086], ["N", 0.6667, 0.3333, 0.4086], ["N", 0.8333, 0.6667, 0.4086], ["N", 0.8333, 0.1667, 0.4086], ["Ga", 0.0, 0.5, 0.3679], ["Ga", 0.1667, 0.8333, 0.3679], ["Ga", 0.0, 0.0, 0.3679], ["Ga", 0.1667, 0.3333, 0.3679], ["Ga", 0.3333, 0.6667, 0.3679], ["Ga", 0.3333, 0.1667, 0.3679], ["Ga", 0.5, 0.5, 0.3679], ["Ga", 0.6667, 0.8333, 0.3679], ["Ga", 0.5, 0.0, 0.3679], ["Ga", 0.6667, 0.3333, 0.3679], ["Ga", 0.8333, 0.6667, 0.3679], ["Ga", 0.8333, 0.1667, 0.3679], ["N", 0.1667, 0.6667, 0.3545], ["N", 0.3333, 1.0, 0.3545], ["N", 0.1667, 0.1667, 0.3545], ["N", 0.3333, 0.5, 0.3545], ["N", 0.5, 0.8333, 0.3545], ["N", 0.5, 0.3333, 0.3545], ["N", 0.6667, 0.6667, 0.3545], ["N", 0.8333, 1.0, 0.3545], ["N", 0.6667, 0.1667, 0.3545], ["N", 0.8333, 0.5, 0.3545], ["N", 0.0, 0.8333, 0.3545], ["N", 1.0, 0.3333, 0.3545], ["H", 0.3333, 1.0, 0.3333], ["H", 0.1667, 0.1667, 0.3333], ["H", 0.3333, 0.5, 0.3333], ["H", 0.5, 0.8333, 0.3333], ["H", 0.6667, 0.6667, 0.3333], ["H", 0.6667, 0.1667, 0.3333], ["H", 0.8333, 0.5, 0.3333], ["H", 0.0, 0.8333, 0.3333], ["H", 1.0, 0.3333, 0.3333], ["Ga", 0.994, 0.4971, 0.0029], ["Ga", 0.1736, 0.8353, 0.9994], ["Ga", 0.0142, 0.0015, 0.9979], ["Ga", 0.162, 0.337, 0.9996], ["Ga", 0.3332, 0.6667, 0.0006], ["Ga", 0.3348, 0.1696, 0.0004], ["Ga", 0.4899, 0.4985, 0.9986], ["Ga", 0.6703, 0.838, 0.9988], ["Ga", 0.5032, 0.0009, 0.9989], ["Ga", 0.661, 0.334, 0.0033], ["Ga", 0.8354, 0.67, 0.0017], ["Ga", 0.8345, 0.165, 0.0027], ["N", 0.1627, 0.6641, 0.0132], ["N", 0.3393, 0.0058, 0.0134], ["N", 0.1698, 0.1731, 0.0125], ["N", 0.3291, 0.5004, 0.0144], ["N", 0.5018, 0.8349, 0.0133], ["N", 0.4967, 0.3358, 0.0139], ["N", 0.6632, 0.6662, 0.0114], ["N", 0.8436, 0.0009, 0.0128], ["N", 0.6677, 0.1692, 0.0133], ["N", 0.8291, 0.4996, 0.0148], ["N", 0.005, 0.8342, 0.0132], ["N", 0.9959, 0.3328, 0.0148], ["Ga", 0.1668, 0.6671, 0.0542], ["Ga", 0.3346, 0.001, 0.054], ["Ga", 0.1668, 0.1675, 0.0536], ["Ga", 0.3329, 0.5, 0.0543], ["Ga", 0.5005, 0.8336, 0.0538], ["Ga", 0.4986, 0.3338, 0.0545], ["Ga", 0.6653, 0.6664, 0.0533], ["Ga", 0.8352, 0.9992, 0.0538], ["Ga", 0.6662, 0.1663, 0.0545], ["Ga", 0.833, 0.5002, 0.0552], ["Ga", 0.0014, 0.8342, 0.0539], ["Ga", 0.0002, 0.3332, 0.0551], ["N", 0.0, 0.5, 0.0674], ["N", 0.1667, 0.8333, 0.0674], ["N", 0.0, 0.0, 0.0674], ["N", 0.1667, 0.3333, 0.0674], ["N", 0.3333, 0.6667, 0.0674], ["N", 0.3333, 0.1667, 0.0674], ["N", 0.5, 0.5, 0.0674], ["N", 0.6667, 0.8333, 0.0674], ["N", 0.5, 0.0, 0.0674], ["N", 0.6667, 0.3333, 0.0674], ["N", 0.8333, 0.6667, 0.0674], ["N", 0.8333, 0.1667, 0.0674], ["Ga", 0.0, 0.5, 0.1081], ["Ga", 0.1667, 0.8333, 0.1081], ["Ga", 0.0, 0.0, 0.1081], ["Ga", 0.1667, 0.3333, 0.1081], ["Ga", 0.3333, 0.6667, 0.1081], ["Ga", 0.3333, 0.1667, 0.1081], ["Ga", 0.5, 0.5, 0.1081], ["Ga", 0.6667, 0.8333, 0.1081], ["Ga", 0.5, 0.0, 0.1081], ["Ga", 0.6667, 0.3333, 0.1081], ["Ga", 0.8333, 0.6667, 0.1081], ["Ga", 0.8333, 0.1667, 0.1081], ["N", 0.1667, 0.6667, 0.1215], ["N", 0.3333, 1.0, 0.1215], ["N", 0.1667, 0.1667, 0.1215], ["N", 0.3333, 0.5, 0.1215], ["N", 0.5, 0.8333, 0.1215], ["N", 0.5, 0.3333, 0.1215], ["N", 0.6667, 0.6667, 0.1215], ["N", 0.8333, 1.0, 0.1215], ["N", 0.6667, 0.1667, 0.1215], ["N", 0.8333, 0.5, 0.1215], ["N", 0.0, 0.8333, 0.1215], ["N", 1.0, 0.3333, 0.1215], ["Ga", 0.1667, 0.6667, 0.1622], ["Ga", 0.3333, 1.0, 0.1622], ["Ga", 0.1667, 0.1667, 0.1622], ["Ga", 0.3333, 0.5, 0.1622], ["Ga", 0.5, 0.8333, 0.1622], ["Ga", 0.5, 0.3333, 0.1622], ["Ga", 0.6667, 0.6667, 0.1622], ["Ga", 0.8333, 1.0, 0.1622], ["Ga", 0.6667, 0.1667, 0.1622], ["Ga", 0.8333, 0.5, 0.1622], ["Ga", 0.0, 0.8333, 0.1622], ["Ga", 1.0, 0.3333, 0.1622], ["N", 0.0, 0.5, 0.1755], ["N", 0.1667, 0.8333, 0.1755], ["N", 0.0, 0.0, 0.1755], ["N", 0.1667, 0.3333, 0.1755], ["N", 0.3333, 0.6667, 0.1755], ["N", 0.3333, 0.1667, 0.1755], ["N", 0.5, 0.5, 0.1755], ["N", 0.6667, 0.8333, 0.1755], ["N", 0.5, 0.0, 0.1755], ["N", 0.6667, 0.3333, 0.1755], ["N", 0.8333, 0.6667, 0.1755], ["N", 0.8333, 0.1667, 0.1755], ["Ga", 0.0, 0.5, 0.2163], ["Ga", 0.1667, 0.8333, 0.2163], ["Ga", 0.0, 0.0, 0.2163], ["Ga", 0.1667, 0.3333, 0.2163], ["Ga", 0.3333, 0.6667, 0.2163], ["Ga", 0.3333, 0.1667, 0.2163], ["Ga", 0.5, 0.5, 0.2163], ["Ga", 0.6667, 0.8333, 0.2163], ["Ga", 0.5, 0.0, 0.2163], ["Ga", 0.6667, 0.3333, 0.2163], ["Ga", 0.8333, 0.6667, 0.2163], ["Ga", 0.8333, 0.1667, 0.2163], ["N", 0.1667, 0.6667, 0.2296], ["N", 0.3333, 1.0, 0.2296], ["N", 0.1667, 0.1667, 0.2296], ["N", 0.3333, 0.5, 0.2296], ["N", 0.5, 0.8333, 0.2296], ["N", 0.5, 0.3333, 0.2296], ["N", 0.6667, 0.6667, 0.2296], ["N", 0.8333, 1.0, 0.2296], ["N", 0.6667, 0.1667, 0.2296], ["N", 0.8333, 0.5, 0.2296], ["N", 0.0, 0.8333, 0.2296], ["N", 1.0, 0.3333, 0.2296], ["H", 0.3333, 1.0, 0.2509], ["H", 0.1667, 0.1667, 0.2509], ["H", 0.3333, 0.5, 0.2509], ["H", 0.5, 0.8333, 0.2509], ["H", 0.6667, 0.6667, 0.2509], ["H", 0.6667, 0.1667, 0.2509], ["H", 0.8333, 0.5, 0.2509], ["H", 0.0, 0.8333, 0.2509], ["H", 1.0, 0.3333, 0.2509], ["O", 0.9981, 0.7484, 0.7876], ["O", 0.4391, 0.6882, 0.7319], ["O", 0.7015, 0.8075, 0.7129], ["Si", 0.3186, 0.1713, 0.6995], ["O", 0.5931, 0.094, 0.8502], ["Si", 0.6908, 0.0122, 0.9479], ["N", 0.6765, 0.9516, 0.7531], ["O", 0.8934, 0.5245, 0.7323], ["Si", 0.7205, 0.0842, 0.7285], ["O", 0.7281, 0.3143, 0.8184], ["Si", 0.8888, 0.372, 0.7314], ["O", 0.3657, 0.172, 0.9585], ["N", 0.3756, 0.0625, 0.7115], ["O", 0.8857, 0.8188, 0.8521], ["O", 0.2048, 0.4474, 0.8521], ["O", 0.7041, 0.0271, 0.9155], ["O", 0.6748, 0.8302, 0.6202], ["Si", 0.298, 0.4914, 0.9477], ["N", 0.7252, 0.2353, 0.7347], ["Si", 0.0739, 0.6037, 0.6428], ["Si", 0.1906, 0.1511, 0.7578], ["Si", 0.7428, 0.9491, 0.7848], ["Si", 0.222, 0.8543, 0.8934], ["Si", 0.4472, 0.9894, 0.692], ["O", 0.2028, 0.4428, 0.7056], ["O", 0.2257, 0.6735, 0.8254], ["O", 0.9602, 0.3367, 0.9157], ["Si", 0.9721, 0.3234, 0.948], ["Ca", 0.973, 0.0155, 0.8256], ["Ca", 0.8643, 0.5098, 0.786], ["O", 0.8718, 0.1828, 0.6229], ["Si", 0.5432, 0.6855, 0.8177], ["O", 0.5377, 0.1129, 0.6666], ["O", 0.7113, 0.5767, 0.7014], ["N", 0.051, 0.0844, 0.6257], ["Si", 0.0401, 0.3323, 0.8417], ["O", 0.0928, 0.0022, 0.9628], ["N", 0.6992, 0.3424, 0.8747], ["O", 0.9359, 0.377, 0.6976], ["O", 0.4454, 0.668, 0.8474], ["O", 0.0643, 0.7267, 0.8847], ["Ca", 0.9889, 0.0139, 0.7077], ["N", 0.3309, 0.1256, 0.6269], ["N", 0.328, 0.6544, 0.9613], ["O", 0.2924, 0.4943, 0.9144], ["N", 0.5125, 0.3559, 0.9117], ["O", 0.0674, 0.9846, 0.7562], ["Si", 0.1696, 0.0539, 0.6425], ["Si", 0.3014, 0.7732, 0.9444], ["O", 0.407, 0.7077, 0.6267], ["O", 0.825, 0.6736, 0.6247], ["Si", 0.5727, 0.1774, 0.8246], ["O", 0.2019, 0.7428, 0.6253], ["N", 0.9951, 0.3791, 0.7575], ["Si", 0.9468, 0.8308, 0.7685], ["N", 0.4646, 0.0699, 0.7994], ["O", 0.6427, 0.3769, 0.9627], ["O", 0.1585, 0.3632, 0.6188], ["Ca", 0.5855, 0.4413, 0.6546], ["O", 0.8407, 0.8673, 0.7853], ["O", 0.8066, 0.5096, 0.9189], ["Si", 0.339, 0.1122, 0.8083], ["Ca", 0.7922, 0.1765, 0.882], ["N", 0.1324, 0.3687, 0.9616], ["Ca", 0.2649, 0.4656, 0.7495], ["N", 0.5745, 0.9659, 0.7083], ["N", 0.8561, 0.5738, 0.8357], ["O", 0.4492, 0.226, 0.8337], ["O", 0.8424, 0.171, 0.962], ["O", 0.6395, 0.6191, 0.8255], ["O", 0.1784, 0.0828, 0.6761], ["Ca", 0.3663, 0.6414, 0.6869], ["O", 0.9812, 0.1824, 0.8548], ["O", 0.3042, 0.9195, 0.8643], ["Si", 0.5524, 0.6888, 0.6336], ["Si", 0.0317, 0.2245, 0.6323], ["Si", 0.8074, 0.4955, 0.9518], ["Ca", 0.4465, 0.5176, 0.8831], ["Si", 0.0807, 0.4004, 0.6843], ["O", 0.8538, 0.1068, 0.7098], ["N", 0.2402, 0.866, 0.962], ["O", 0.4311, 0.3049, 0.6826], ["O", 0.9832, 0.6492, 0.6623], ["O", 0.8663, 0.8065, 0.6739], ["N", 0.5711, 0.6597, 0.6668], ["Si", 0.7755, 0.5734, 0.7324], ["Si", 0.4773, 0.3394, 0.9456], ["O", 0.0295, 0.2574, 0.6658], ["N", 0.6134, 0.8474, 0.8075], ["N", 0.217, 0.9872, 0.9116], ["N", 0.8612, 0.1129, 0.7941], ["O", 0.556, 0.0129, 0.9618], ["Si", 0.5797, 0.8337, 0.7279], ["Si", 0.988, 0.2606, 0.7808], ["O", 0.3835, 0.5635, 0.8031], ["O", 0.9182, 0.4399, 0.9629], ["O", 0.1434, 0.5369, 0.6631], ["O", 0.6688, 0.4756, 0.7558], ["Ca", 0.5157, 0.2158, 0.7497], ["N", 0.3575, 0.8407, 0.6724], ["Si", 0.2205, 0.9996, 0.9461], ["O", 0.1266, 0.2407, 0.7729], ["Ca", 0.0885, 0.7797, 0.8338], ["O", 0.3217, 0.1836, 0.7791], ["N", 0.2919, 0.7676, 0.9106], ["O", 0.9774, 0.4944, 0.6202], ["Ca", 0.1193, 0.5415, 0.8933], ["O", 0.463, 0.9759, 0.6213], ["O", 0.8713, 0.7416, 0.7403], ["Ca", 0.4426, 0.8863, 0.8314], ["Si", 0.6742, 0.4493, 0.8954], ["Si", 0.3629, 0.8256, 0.6389], ["O", 0.5098, 0.539, 0.6191], ["Si", 0.8043, 0.4142, 0.8471], ["Ca", 0.4428, 0.1455, 0.88], ["O", 0.0625, 0.3656, 0.8089], ["N", 0.6918, 0.5977, 0.8805], ["O", 0.9465, 0.3983, 0.8544], ["O", 0.0835, 0.8831, 0.6389], ["Ca", 0.9114, 0.7855, 0.9002], ["Si", 0.2921, 0.5774, 0.8294], ["Si", 0.706, 0.7131, 0.688], ["Si", 0.7684, 0.6525, 0.8478], ["N", 0.6282, 0.2854, 0.6249], ["Ca", 0.7731, 0.1726, 0.669], ["O", 0.8562, 0.6471, 0.9643], ["Si", 0.4903, 0.1401, 0.6357], ["Si", 0.9357, 0.7557, 0.6492], ["N", 0.2421, 0.2102, 0.7263], ["O", 0.7067, 0.8871, 0.9619], ["O", 0.1844, 0.0178, 0.8204], ["N", 0.4249, 0.4481, 0.9607]]}, "structure_after_r2scan": {"lattice_angstrom": [[9.567, 5.524, 0.0], [-9.567, 5.524, 0.0], [0.0, 0.0, 48.03]], "sites_fractional": [["Ga", 0.9942, 0.4934, 0.5829], ["Ga", 0.1663, 0.8272, 0.5832], ["Ga", 0.0054, 0.0112, 0.5876], ["Ga", 0.1692, 0.3372, 0.5818], ["Ga", 0.3374, 0.6654, 0.583], ["Ga", 0.3313, 0.1632, 0.5871], ["Ga", 0.5019, 0.5001, 0.5818], ["Ga", 0.6732, 0.8351, 0.5826], ["Ga", 0.4994, 0.9967, 0.5817], ["Ga", 0.6611, 0.3272, 0.5881], ["Ga", 0.8303, 0.6639, 0.5858], ["Ga", 0.8345, 0.168, 0.5846], ["N", 0.1677, 0.6624, 0.5707], ["N", 0.3304, 0.9955, 0.5707], ["N", 0.1717, 0.1691, 0.5707], ["N", 0.3356, 0.5028, 0.5696], ["N", 0.5016, 0.8317, 0.5702], ["N", 0.4961, 0.3292, 0.5715], ["N", 0.6706, 0.6674, 0.5696], ["N", 0.8385, 0.0028, 0.5712], ["N", 0.6669, 0.1636, 0.5712], ["N", 0.8265, 0.4961, 0.5716], ["N", 0.0015, 0.8358, 0.5737], ["N", 0.9978, 0.3317, 0.5692], ["Ga", 0.1667, 0.6657, 0.5298], ["Ga", 0.3326, 0.0003, 0.5301], ["Ga", 0.1679, 0.1664, 0.5305], ["Ga", 0.3336, 0.5003, 0.5293], ["Ga", 0.5004, 0.8332, 0.5296], ["Ga", 0.4994, 0.3318, 0.531], ["Ga", 0.6678, 0.6667, 0.5297], ["Ga", 0.8352, 0.0014, 0.5306], ["Ga", 0.6679, 0.1677, 0.5305], ["Ga", 0.8308, 0.499, 0.531], ["Ga", 0.9993, 0.834, 0.5313], ["Ga", 0.9992, 0.3328, 0.5295], ["N", 0.0, 0.5, 0.5168], ["N", 0.1667, 0.8333, 0.5168], ["N", 0.0, 0.0, 0.5168], ["N", 0.1667, 0.3333, 0.5168], ["N", 0.3333, 0.6667, 0.5168], ["N", 0.3333, 0.1667, 0.5168], ["N", 0.5, 0.5, 0.5168], ["N", 0.6667, 0.8333, 0.5168], ["N", 0.5, 0.0, 0.5168], ["N", 0.6667, 0.3333, 0.5168], ["N", 0.8333, 0.6667, 0.5168], ["N", 0.8333, 0.1667, 0.5168], ["Ga", 0.0, 0.5, 0.476], ["Ga", 0.1667, 0.8333, 0.476], ["Ga", 0.0, 0.0, 0.476], ["Ga", 0.1667, 0.3333, 0.476], ["Ga", 0.3333, 0.6667, 0.476], ["Ga", 0.3333, 0.1667, 0.476], ["Ga", 0.5, 0.5, 0.476], ["Ga", 0.6667, 0.8333, 0.476], ["Ga", 0.5, 0.0, 0.476], ["Ga", 0.6667, 0.3333, 0.476], ["Ga", 0.8333, 0.6667, 0.476], ["Ga", 0.8333, 0.1667, 0.476], ["N", 0.1667, 0.6667, 0.4627], ["N", 0.3333, 1.0, 0.4627], ["N", 0.1667, 0.1667, 0.4627], ["N", 0.3333, 0.5, 0.4627], ["N", 0.5, 0.8333, 0.4627], ["N", 0.5, 0.3333, 0.4627], ["N", 0.6667, 0.6667, 0.4627], ["N", 0.8333, 1.0, 0.4627], ["N", 0.6667, 0.1667, 0.4627], ["N", 0.8333, 0.5, 0.4627], ["N", 0.0, 0.8333, 0.4627], ["N", 1.0, 0.3333, 0.4627], ["Ga", 0.1667, 0.6667, 0.4219], ["Ga", 0.3333, 1.0, 0.4219], ["Ga", 0.1667, 0.1667, 0.4219], ["Ga", 0.3333, 0.5, 0.4219], ["Ga", 0.5, 0.8333, 0.4219], ["Ga", 0.5, 0.3333, 0.4219], ["Ga", 0.6667, 0.6667, 0.4219], ["Ga", 0.8333, 1.0, 0.4219], ["Ga", 0.6667, 0.1667, 0.4219], ["Ga", 0.8333, 0.5, 0.4219], ["Ga", 0.0, 0.8333, 0.4219], ["Ga", 1.0, 0.3333, 0.4219], ["N", 0.0, 0.5, 0.4086], ["N", 0.1667, 0.8333, 0.4086], ["N", 0.0, 0.0, 0.4086], ["N", 0.1667, 0.3333, 0.4086], ["N", 0.3333, 0.6667, 0.4086], ["N", 0.3333, 0.1667, 0.4086], ["N", 0.5, 0.5, 0.4086], ["N", 0.6667, 0.8333, 0.4086], ["N", 0.5, 0.0, 0.4086], ["N", 0.6667, 0.3333, 0.4086], ["N", 0.8333, 0.6667, 0.4086], ["N", 0.8333, 0.1667, 0.4086], ["Ga", 0.0, 0.5, 0.3679], ["Ga", 0.1667, 0.8333, 0.3679], ["Ga", 0.0, 0.0, 0.3679], ["Ga", 0.1667, 0.3333, 0.3679], ["Ga", 0.3333, 0.6667, 0.3679], ["Ga", 0.3333, 0.1667, 0.3679], ["Ga", 0.5, 0.5, 0.3679], ["Ga", 0.6667, 0.8333, 0.3679], ["Ga", 0.5, 0.0, 0.3679], ["Ga", 0.6667, 0.3333, 0.3679], ["Ga", 0.8333, 0.6667, 0.3679], ["Ga", 0.8333, 0.1667, 0.3679], ["N", 0.1667, 0.6667, 0.3545], ["N", 0.3333, 1.0, 0.3545], ["N", 0.1667, 0.1667, 0.3545], ["N", 0.3333, 0.5, 0.3545], ["N", 0.5, 0.8333, 0.3545], ["N", 0.5, 0.3333, 0.3545], ["N", 0.6667, 0.6667, 0.3545], ["N", 0.8333, 1.0, 0.3545], ["N", 0.6667, 0.1667, 0.3545], ["N", 0.8333, 0.5, 0.3545], ["N", 0.0, 0.8333, 0.3545], ["N", 1.0, 0.3333, 0.3545], ["H", 0.3333, 1.0, 0.3333], ["H", 0.1667, 0.1667, 0.3333], ["H", 0.3333, 0.5, 0.3333], ["H", 0.5, 0.8333, 0.3333], ["H", 0.6667, 0.6667, 0.3333], ["H", 0.6667, 0.1667, 0.3333], ["H", 0.8333, 0.5, 0.3333], ["H", 0.0, 0.8333, 0.3333], ["H", 1.0, 0.3333, 0.3333], ["Ga", 0.9936, 0.4965, 0.0026], ["Ga", 0.1734, 0.835, 0.9991], ["Ga", 0.0137, 0.0012, 0.9977], ["Ga", 0.1619, 0.3369, 0.9993], ["Ga", 0.333, 0.6666, 0.0003], ["Ga", 0.3344, 0.1691, 0.0002], ["Ga", 0.4891, 0.4979, 0.9985], ["Ga", 0.6702, 0.8382, 0.9985], ["Ga", 0.503, 0.0008, 0.9985], ["Ga", 0.6604, 0.3338, 0.0031], ["Ga", 0.8353, 0.6694, 0.0013], ["Ga", 0.8343, 0.1652, 0.0024], ["N", 0.1625, 0.664, 0.0132], ["N", 0.3394, 0.0058, 0.0134], ["N", 0.1697, 0.1728, 0.0125], ["N", 0.3288, 0.5004, 0.0144], ["N", 0.5018, 0.835, 0.0131], ["N", 0.4962, 0.3355, 0.014], ["N", 0.6634, 0.6664, 0.0113], ["N", 0.8433, 0.0013, 0.0127], ["N", 0.6676, 0.1692, 0.0133], ["N", 0.829, 0.4991, 0.0148], ["N", 0.0048, 0.8337, 0.0132], ["N", 0.9957, 0.3326, 0.0148], ["Ga", 0.1667, 0.667, 0.054], ["Ga", 0.3348, 0.0011, 0.0538], ["Ga", 0.1669, 0.1676, 0.0535], ["Ga", 0.3327, 0.5, 0.0541], ["Ga", 0.5004, 0.8337, 0.0536], ["Ga", 0.4984, 0.3337, 0.0544], ["Ga", 0.6653, 0.6665, 0.0531], ["Ga", 0.8353, 0.9994, 0.0536], ["Ga", 0.6662, 0.1663, 0.0543], ["Ga", 0.8329, 0.5002, 0.055], ["Ga", 0.0013, 0.8341, 0.0538], ["Ga", 0.0002, 0.3332, 0.0549], ["N", 0.0, 0.5, 0.0674], ["N", 0.1667, 0.8333, 0.0674], ["N", 0.0, 0.0, 0.0674], ["N", 0.1667, 0.3333, 0.0674], ["N", 0.3333, 0.6667, 0.0674], ["N", 0.3333, 0.1667, 0.0674], ["N", 0.5, 0.5, 0.0674], ["N", 0.6667, 0.8333, 0.0674], ["N", 0.5, 0.0, 0.0674], ["N", 0.6667, 0.3333, 0.0674], ["N", 0.8333, 0.6667, 0.0674], ["N", 0.8333, 0.1667, 0.0674], ["Ga", 0.0, 0.5, 0.1081], ["Ga", 0.1667, 0.8333, 0.1081], ["Ga", 0.0, 0.0, 0.1081], ["Ga", 0.1667, 0.3333, 0.1081], ["Ga", 0.3333, 0.6667, 0.1081], ["Ga", 0.3333, 0.1667, 0.1081], ["Ga", 0.5, 0.5, 0.1081], ["Ga", 0.6667, 0.8333, 0.1081], ["Ga", 0.5, 0.0, 0.1081], ["Ga", 0.6667, 0.3333, 0.1081], ["Ga", 0.8333, 0.6667, 0.1081], ["Ga", 0.8333, 0.1667, 0.1081], ["N", 0.1667, 0.6667, 0.1215], ["N", 0.3333, 1.0, 0.1215], ["N", 0.1667, 0.1667, 0.1215], ["N", 0.3333, 0.5, 0.1215], ["N", 0.5, 0.8333, 0.1215], ["N", 0.5, 0.3333, 0.1215], ["N", 0.6667, 0.6667, 0.1215], ["N", 0.8333, 1.0, 0.1215], ["N", 0.6667, 0.1667, 0.1215], ["N", 0.8333, 0.5, 0.1215], ["N", 0.0, 0.8333, 0.1215], ["N", 1.0, 0.3333, 0.1215], ["Ga", 0.1667, 0.6667, 0.1622], ["Ga", 0.3333, 1.0, 0.1622], ["Ga", 0.1667, 0.1667, 0.1622], ["Ga", 0.3333, 0.5, 0.1622], ["Ga", 0.5, 0.8333, 0.1622], ["Ga", 0.5, 0.3333, 0.1622], ["Ga", 0.6667, 0.6667, 0.1622], ["Ga", 0.8333, 1.0, 0.1622], ["Ga", 0.6667, 0.1667, 0.1622], ["Ga", 0.8333, 0.5, 0.1622], ["Ga", 0.0, 0.8333, 0.1622], ["Ga", 1.0, 0.3333, 0.1622], ["N", 0.0, 0.5, 0.1755], ["N", 0.1667, 0.8333, 0.1755], ["N", 0.0, 0.0, 0.1755], ["N", 0.1667, 0.3333, 0.1755], ["N", 0.3333, 0.6667, 0.1755], ["N", 0.3333, 0.1667, 0.1755], ["N", 0.5, 0.5, 0.1755], ["N", 0.6667, 0.8333, 0.1755], ["N", 0.5, 0.0, 0.1755], ["N", 0.6667, 0.3333, 0.1755], ["N", 0.8333, 0.6667, 0.1755], ["N", 0.8333, 0.1667, 0.1755], ["Ga", 0.0, 0.5, 0.2163], ["Ga", 0.1667, 0.8333, 0.2163], ["Ga", 0.0, 0.0, 0.2163], ["Ga", 0.1667, 0.3333, 0.2163], ["Ga", 0.3333, 0.6667, 0.2163], ["Ga", 0.3333, 0.1667, 0.2163], ["Ga", 0.5, 0.5, 0.2163], ["Ga", 0.6667, 0.8333, 0.2163], ["Ga", 0.5, 0.0, 0.2163], ["Ga", 0.6667, 0.3333, 0.2163], ["Ga", 0.8333, 0.6667, 0.2163], ["Ga", 0.8333, 0.1667, 0.2163], ["N", 0.1667, 0.6667, 0.2296], ["N", 0.3333, 1.0, 0.2296], ["N", 0.1667, 0.1667, 0.2296], ["N", 0.3333, 0.5, 0.2296], ["N", 0.5, 0.8333, 0.2296], ["N", 0.5, 0.3333, 0.2296], ["N", 0.6667, 0.6667, 0.2296], ["N", 0.8333, 1.0, 0.2296], ["N", 0.6667, 0.1667, 0.2296], ["N", 0.8333, 0.5, 0.2296], ["N", 0.0, 0.8333, 0.2296], ["N", 1.0, 0.3333, 0.2296], ["H", 0.3333, 1.0, 0.2509], ["H", 0.1667, 0.1667, 0.2509], ["H", 0.3333, 0.5, 0.2509], ["H", 0.5, 0.8333, 0.2509], ["H", 0.6667, 0.6667, 0.2509], ["H", 0.6667, 0.1667, 0.2509], ["H", 0.8333, 0.5, 0.2509], ["H", 0.0, 0.8333, 0.2509], ["H", 1.0, 0.3333, 0.2509], ["O", 0.9895, 0.7453, 0.7879], ["O", 0.4314, 0.6822, 0.7337], ["O", 0.6909, 0.8012, 0.713], ["Si", 0.3024, 0.159, 0.6995], ["O", 0.5846, 0.096, 0.8493], ["Si", 0.6921, 0.0137, 0.9477], ["N", 0.6728, 0.9495, 0.7532], ["O", 0.8816, 0.5194, 0.732], ["Si", 0.7112, 0.0776, 0.7277], ["O", 0.7202, 0.3174, 0.8178], ["Si", 0.8782, 0.3673, 0.7314], ["O", 0.3639, 0.1717, 0.9588], ["N", 0.3647, 0.0559, 0.7118], ["O", 0.8825, 0.8225, 0.8531], ["O", 0.1944, 0.4498, 0.8528], ["O", 0.7056, 0.0283, 0.9154], ["O", 0.6686, 0.8244, 0.6204], ["Si", 0.2964, 0.4902, 0.9474], ["N", 0.7148, 0.2292, 0.7324], ["Si", 0.0693, 0.6016, 0.6431], ["Si", 0.177, 0.1465, 0.7573], ["Si", 0.7348, 0.9475, 0.7854], ["Si", 0.2195, 0.8548, 0.8932], ["Si", 0.4375, 0.9839, 0.6925], ["O", 0.1985, 0.4429, 0.7062], ["O", 0.2163, 0.674, 0.8257], ["O", 0.9578, 0.3366, 0.9155], ["Si", 0.9718, 0.3229, 0.9477], ["Ca", 0.9668, 0.0167, 0.8257], ["Ca", 0.8589, 0.5074, 0.7857], ["O", 0.8688, 0.1842, 0.6229], ["Si", 0.5356, 0.6886, 0.8194], ["O", 0.5296, 0.1072, 0.667], ["O", 0.6986, 0.5695, 0.7019], ["N", 0.0458, 0.0836, 0.6254], ["Si", 0.0319, 0.3329, 0.8416], ["O", 0.0913, 0.0012, 0.9628], ["N", 0.6893, 0.3413, 0.874], ["O", 0.9317, 0.3767, 0.6977], ["O", 0.4363, 0.6743, 0.8488], ["O", 0.0616, 0.7286, 0.8847], ["Ca", 0.9775, 0.0071, 0.7083], ["N", 0.3205, 0.1156, 0.6266], ["N", 0.3271, 0.6538, 0.9611], ["O", 0.2906, 0.4935, 0.9143], ["N", 0.5113, 0.3568, 0.9121], ["O", 0.0533, 0.9796, 0.7571], ["Si", 0.159, 0.0454, 0.6423], ["Si", 0.2976, 0.7705, 0.944], ["O", 0.4012, 0.7044, 0.6261], ["O", 0.8147, 0.6632, 0.6244], ["Si", 0.5647, 0.1806, 0.8237], ["O", 0.1964, 0.7399, 0.6249], ["N", 0.9827, 0.376, 0.7579], ["Si", 0.9343, 0.8261, 0.7693], ["N", 0.458, 0.0742, 0.7982], ["O", 0.6418, 0.3751, 0.9631], ["O", 0.1551, 0.3624, 0.6188], ["Ca", 0.5712, 0.4329, 0.6558], ["O", 0.829, 0.8617, 0.7866], ["O", 0.8052, 0.4978, 0.919], ["Si", 0.3312, 0.1147, 0.8073], ["Ca", 0.7821, 0.1752, 0.8807], ["N", 0.1313, 0.3668, 0.9614], ["Ca", 0.2507, 0.4664, 0.7507], ["N", 0.561, 0.9552, 0.7087], ["N", 0.8487, 0.5761, 0.8358], ["O", 0.4406, 0.2283, 0.8328], ["O", 0.8427, 0.1706, 0.9619], ["O", 0.6291, 0.6219, 0.829], ["O", 0.1644, 0.0659, 0.6759], ["Ca", 0.3604, 0.6449, 0.6887], ["O", 0.9753, 0.1836, 0.855], ["O", 0.3016, 0.9217, 0.8644], ["Si", 0.5451, 0.6834, 0.6339], ["Si", 0.028, 0.2241, 0.6326], ["Si", 0.8061, 0.4917, 0.9517], ["Ca", 0.4546, 0.5315, 0.884], ["Si", 0.0765, 0.399, 0.6848], ["O", 0.8424, 0.1006, 0.7081], ["N", 0.241, 0.8666, 0.962], ["O", 0.4122, 0.291, 0.6816], ["O", 0.978, 0.6468, 0.6624], ["O", 0.8536, 0.7972, 0.6734], ["N", 0.56, 0.6539, 0.6671], ["Si", 0.7634, 0.5673, 0.7331], ["Si", 0.4755, 0.3391, 0.9456], ["O", 0.0264, 0.2576, 0.6659], ["N", 0.604, 0.8481, 0.808], ["N", 0.2152, 0.9874, 0.9117], ["N", 0.8535, 0.1106, 0.7948], ["O", 0.5586, 0.0161, 0.9617], ["Si", 0.5714, 0.8283, 0.7291], ["Si", 0.978, 0.2578, 0.7811], ["O", 0.3771, 0.5644, 0.8049], ["O", 0.9181, 0.4381, 0.9632], ["O", 0.1391, 0.5349, 0.6631], ["O", 0.657, 0.4678, 0.7563], ["Ca", 0.5073, 0.2063, 0.75], ["N", 0.3473, 0.8373, 0.6722], ["Si", 0.2195, 0.9993, 0.946], ["O", 0.1161, 0.2391, 0.7723], ["Ca", 0.0815, 0.7808, 0.8335], ["O", 0.311, 0.1824, 0.778], ["N", 0.2867, 0.765, 0.9104], ["O", 0.9733, 0.4932, 0.6202], ["Ca", 0.1125, 0.5405, 0.8925], ["O", 0.458, 0.9715, 0.6213], ["O", 0.8567, 0.735, 0.7413], ["Ca", 0.4343, 0.8902, 0.8298], ["Si", 0.6732, 0.4496, 0.8959], ["Si", 0.3568, 0.8217, 0.639], ["O", 0.5042, 0.5348, 0.619], ["Si", 0.7955, 0.4157, 0.8467], ["Ca", 0.4356, 0.1499, 0.8788], ["O", 0.0557, 0.3647, 0.8089], ["N", 0.6963, 0.6029, 0.8826], ["O", 0.9358, 0.3962, 0.8542], ["O", 0.0682, 0.8753, 0.6368], ["Ca", 0.9153, 0.7951, 0.8999], ["Si", 0.285, 0.5805, 0.8306], ["Si", 0.6951, 0.7062, 0.6884], ["Si", 0.7651, 0.6556, 0.8494], ["N", 0.6181, 0.2803, 0.6251], ["Ca", 0.7681, 0.1772, 0.6697], ["O", 0.8548, 0.6435, 0.964], ["Si", 0.4815, 0.1341, 0.6362], ["Si", 0.9245, 0.7479, 0.649], ["N", 0.2191, 0.196, 0.725], ["O", 0.7062, 0.8872, 0.9617], ["O", 0.1775, 0.0185, 0.8199], ["N", 0.4236, 0.4479, 0.9608]]}, "definitions": "The barrier for holes is the channel's valence edge less the insulator's, and that for electrons is the insulator's conduction edge less the channel's. By our own rule, the glass's valence edge passes over one filled level for every 20 anions, which in oxides usually puts it 0.2 to 0.7 eV under the highest, and with nitrogen can put it further. Its conduction edge passes over up to as many empty levels that are spread over fewer than ten atoms.", "run_times": ["r²SCAN and HSE06 on the channel's crystal (4 atoms): 11 s on 16 vCPUs (Intel Xeon).", "melt, quench and vibrations of the glass with PET-MAD, 6 runs (124 atoms): 1,446 to 1,558 s each on 4 vCPUs (Intel Xeon).", "r²SCAN relaxation of the glass in the DFT code, 6 runs (124 atoms): 259 to 602 s each on 16 vCPUs (Intel Xeon).", "levels of the glass in the DFT code, once with HSE06 and twice with dielectric-dependent PBE0, 6 runs (124 atoms): 374 to 1,084 s each on 16 vCPUs (Intel Xeon).", "melt and quench of the insulator on the channel with PET-MAD, 10 runs (300 atoms): 548 to 1,594 s each on 16 vCPUs (AMD EPYC, Intel Xeon).", "r²SCAN relaxation of the stack in the DFT code, 10 runs (390 atoms): 411 to 1,501 s each on 16 vCPUs (Intel Xeon)."]}